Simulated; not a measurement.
{"material": "amorphous SiO₂/largely crystalline HfO₂ with an oxide layer of 75% W and 25% Na", "family": "dipole layers between amorphous silica and largely crystalline hafnia", "design": {"dopant": "W", "codopant": "Na", "share": 25}, "added_cations_1e14_per_cm2": {"Na": 1.81, "W": 5.44}, "method": "Learned potentials made this structure. NEP89 quenched the two films, and PET-MAD relaxed them, and then, with every mass set to 25 u, melted the middle of the stack at 5000 K, held it at 3200 K for 4.5 ps, cooled it to 1400 K in 9 ps and then to 100 K, and relaxed it. r²SCAN at 500 eV (PAW, Γ point, dipole correction) then relaxed it for up to 12 steps, towards 0.12 eV/Å. Atoms tagged 0 stayed where the potentials put them, and those tagged 2 moved as one body. The undoped stacks' and crystalline oxides' values were calculated beforehand in the DFT code, with the same PAW files. A threshold shift is the vacuum step of a blank, which is the same stack with a layer of HfO₂, less this stack's.", "check_against_measurements": "This method missed its check: for six elements, differences between mean shifts were 0.32 V off, where 0.25 was allowed and predicting no change gives 0.44. That supports a large change's direction, and not its size. The other quantities are unchecked. No measured shift was compared for Na. No measured shift was compared for W.", "limits": "There is no silicon channel, gate metal or fixed charge, and the layer was put at the interface by hand. The potentials have no explicit long-range electrostatics. PET-MAD's energies favour large dipoles more than r²SCAN's do, so it probably exaggerates differences between layers. The slab's free faces can set its gap. The melt's height is fixed by an assumed volume for each oxide, which the added thickness mostly repeats.", "note": "This is one small glass. Its step scatters from glass to glass by 0.6 to 1.2 V, depending on the layer, so only the mean of many is a prediction. A state's shares are as the DFT code divides it among the atoms, and another division would give other shares.", "zero_of_the_shifts": "The blank only adds HfO₂ to HfO₂, which should shift nothing, yet its vacuum step lies 0.26 ± 0.05 V from that of the stack with no layer, for an unknown cause. So the zero of these shifts is unsure by about that much, and those from the blank were mostly more negative than the measured ones.", "threshold_shift_of_all_cells_V": {"mean": -0.614, "standard_error": 0.08, "cells": 126, "mean_from_the_stack_with_no_layer": -0.355}, "r2SCAN": {"vacuum_step_hafnia_less_silica_eV": -0.277, "slab_gap_eV": 2.528, "highest_filled_state_shares": {"Si": 0.0, "O": 0.94, "Hf": 0.05, "W": 0.0, "Na": 0.0}, "lowest_empty_state_shares": {"Si": 0.02, "O": 0.38, "Hf": 0.01, "W": 0.59, "Na": 0.0}, "threshold_shift_V": -0.344, "largest_force_left_eV_per_angstrom": 0.098, "dopants": {"Na": {"effective_coordination_number": 5.25, "oxygen_bond_angstrom": 2.373, "share_of_its_oxygens_on_Si": 0.67, "share_of_its_oxygens_on_Hf": 0.0}, "W": {"effective_coordination_number": 4.62, "oxygen_bond_angstrom": 1.839, "share_of_its_oxygens_on_Si": 0.28, "share_of_its_oxygens_on_Hf": 0.4}}, "Si_O_Si_bridges": 43, "oxygens_on_one_Si": 10, "O_O_bonds": 0}, "structure_from_the_learned_potentials": {"cell_angstrom": [10.5, 10.5, 30.0], "elements": "Si O O Si Si O O O O Si O O O Si O Si O Si O O O O Si O Si Si Si Si O O Si O O O Si Si Si Si O O O O Si O O O Si O O O O O O O O Si O O O O O O O O O Si O Si O Si O Si O O O Hf O O Hf O Hf Hf Hf O O Hf Hf O Hf O O O Hf O Hf O O O O O Hf Hf O O Hf O Hf O O O O O O Hf Hf O O Hf O O O O O Hf O Hf O O O Hf O Hf O O O Hf Hf O O Hf O O O O O O W O O O W O W O Na O O O W O W O O O Na O O O O O W", "tags": "011110101110101011011100011100110011010010000101001111111101111000100001212211212121211222211211112122212211112111122122121122222212211212112121111111111111111111111111111", "positions_angstrom": [[6.169, 8.598, 8.41], [1.079, 9.497, 12.01], [9.405, 2.714, 10.194], [8.745, 1.224, 11.026], [6.169, 4.659, 11.512], [3.147, 6.063, 6.651], [3.577, 2.264, 14.67], [7.966, 6.501, 5.907], [5.197, 8.263, 9.628], [6.698, 7.456, 11.775], [9.523, 1.6, 14.753], [3.481, 0.656, 8.07], [5.069, 3.842, 10.603], [1.668, 5.991, 7.341], [6.066, 8.996, 11.789], [1.436, 3.488, 6.042], [2.971, 8.455, 13.665], [2.588, 9.518, 12.478], [7.749, 8.847, 8.601], [1.161, 2.346, 13.586], [5.054, 0.546, 10.146], [9.326, 5.665, 12.38], [9.06, 3.06, 6.387], [9.16, 4.525, 7.032], [2.323, 1.757, 8.258], [9.292, 4.341, 11.292], [3.457, 3.608, 10.669], [1.384, 5.894, 10.263], [2.502, 4.258, 5.028], [5.231, 5.897, 5.251], [8.711, 7.802, 9.383], [6.032, 4.108, 13.037], [0.892, 1.212, 8.78], [1.892, 6.64, 8.821], [4.961, 9.479, 10.678], [10.112, 2.038, 13.31], [6.396, 6.218, 6.395], [0.174, 8.216, 11.656], [6.425, 4.864, 7.332], [9.197, 1.808, 7.421], [7.76, 7.228, 10.565], [5.918, 7.503, 7.25], [6.14, 3.351, 6.755], [2.119, 2.193, 6.706], [5.834, 2.175, 7.824], [2.965, 2.785, 9.357], [3.899, 4.96, 5.678], [3.485, 9.217, 11.2], [10.445, 3.09, 5.447], [4.702, 3.563, 6.006], [1.229, 7.003, 11.418], [2.962, 0.469, 13.026], [0.008, 4.968, 10.299], [9.484, 3.34, 12.602], [2.63, 4.971, 10.71], [2.694, 2.011, 13.372], [3.261, 2.8, 12.068], [9.12, 0.462, 9.64], [7.493, 2.953, 5.872], [4.67, 6.851, 19.28], [7.31, 1.197, 11.56], [9.956, 8.408, 10.209], [9.827, 0.879, 12.213], [9.209, 6.753, 8.238], [0.376, 6.528, 6.42], [5.028, 0.92, 8.489], [6.846, 1.98, 14.141], [9.854, 1.72, 8.903], [5.696, 10.062, 7.989], [9.309, 6.097, 6.79], [1.32, 4.409, 7.401], [4.097, 2.599, 16.182], [7.351, 10.204, 23.154], [7.561, 10.366, 15.667], [2.098, 2.468, 24.919], [5.602, 3.839, 23.444], [7.526, 1.005, 18.048], [3.0, 9.525, 16.257], [3.853, 6.423, 24.547], [0.291, 2.561, 19.726], [2.101, 3.838, 23.446], [2.253, 2.835, 18.884], [9.1, 9.09, 23.447], [2.502, 1.582, 20.638], [5.604, 5.278, 24.97], [7.153, 8.077, 20.868], [0.53, 1.037, 20.965], [7.35, 7.678, 22.962], [0.353, 6.425, 24.547], [0.348, 7.677, 22.962], [9.101, 7.719, 24.92], [9.886, 6.231, 20.362], [2.654, 6.01, 19.39], [5.603, 0.028, 24.969], [3.886, 0.031, 20.932], [1.678, 7.827, 19.055], [0.629, 8.337, 16.693], [0.34, 10.002, 19.601], [2.098, 7.718, 24.922], [3.723, 9.901, 19.04], [2.1, 9.089, 23.448], [7.353, 6.424, 24.546], [3.846, 7.677, 22.963], [5.871, 3.715, 21.28], [0.351, 1.175, 24.544], [0.351, 10.202, 23.156], [1.839, 9.651, 17.993], [5.47, 9.123, 21.391], [6.957, 6.25, 20.361], [2.075, 9.507, 21.397], [0.347, 2.426, 22.96], [1.975, 6.396, 21.154], [8.866, 0.935, 20.655], [8.833, 10.162, 19.041], [0.56, 7.78, 20.782], [9.101, 0.028, 24.97], [3.845, 2.426, 22.961], [7.398, 2.423, 20.816], [0.353, 4.954, 23.157], [2.102, 0.027, 24.971], [5.33, 8.739, 17.186], [5.598, 2.469, 24.915], [7.566, 3.701, 19.224], [5.869, 4.831, 19.606], [2.104, 5.276, 24.972], [3.852, 1.175, 24.545], [9.098, 2.469, 24.916], [3.852, 4.953, 23.156], [5.599, 7.719, 24.918], [9.102, 3.84, 23.444], [3.244, 6.401, 17.251], [7.352, 1.176, 24.543], [3.85, 10.202, 23.157], [9.057, 8.769, 21.208], [10.364, 6.292, 15.019], [5.601, 9.09, 23.446], [5.597, 0.102, 18.292], [7.347, 2.429, 22.96], [3.832, 4.276, 19.485], [9.693, 4.508, 19.549], [9.102, 5.278, 24.97], [1.879, 1.084, 17.974], [7.352, 4.955, 23.154], [8.97, 3.666, 21.33], [9.588, 5.648, 17.653], [6.11, 5.608, 17.523], [6.776, 3.597, 14.765], [9.793, 0.404, 17.272], [1.228, 4.646, 18.927], [5.54, 1.1, 20.088], [4.124, 8.753, 15.093], [5.256, 3.755, 15.744], [8.481, 1.167, 16.29], [4.865, 7.117, 15.369], [5.433, 1.767, 12.305], [5.684, 6.21, 11.554], [5.231, 9.878, 14.431], [7.306, 7.375, 13.261], [8.974, 6.555, 13.92], [3.0, 3.306, 17.061], [9.685, 7.266, 16.864], [7.844, 2.972, 16.244], [9.061, 8.221, 18.256], [6.996, 9.313, 19.265], [7.388, 10.054, 13.424], [4.876, 1.398, 16.937], [9.749, 8.07, 12.972], [7.673, 4.434, 10.928], [8.365, 7.559, 15.628], [7.954, 5.035, 14.55], [4.922, 6.93, 17.436]]}, "structure_after_r2SCAN": {"cell_angstrom": [10.5, 10.5, 30.0], "elements": "Si O O Si Si O O O O Si O O O Si O Si O Si O O O O Si O Si Si Si Si O O Si O O O Si Si Si Si O O O O Si O O O Si O O O O O O O O Si O O O O O O O O O Si O Si O Si O Si O O O Hf O O Hf O Hf Hf Hf O O Hf Hf O Hf O O O Hf O Hf O O O O O Hf Hf O O Hf O Hf O O O O O O Hf Hf O O Hf O O O O O Hf O Hf O O O Hf O Hf O O O Hf Hf O O Hf O O O O O O W O O O W O W O Na O O O W O W O O O Na O O O O O W", "tags": "011110101110101011011100011100110011010010000101001111111101111000100001212211212121211222211211112122212211112111122122121122222212211212112121111111111111111111111111111", "positions_angstrom": [[6.169, 8.598, 8.41], [1.248, 9.663, 11.679], [9.445, 2.778, 10.126], [8.899, 1.372, 11.096], [6.279, 4.8, 11.455], [3.147, 6.063, 6.651], [3.643, 2.726, 14.571], [7.966, 6.501, 5.907], [5.191, 8.382, 9.68], [6.833, 7.609, 11.784], [9.82, 1.966, 14.728], [3.481, 0.656, 8.07], [5.168, 4.051, 10.503], [1.668, 5.991, 7.341], [6.267, 9.153, 11.735], [1.436, 3.488, 6.042], [2.914, 8.846, 13.766], [2.568, 9.865, 12.538], [7.749, 8.847, 8.601], [1.262, 3.055, 13.357], [5.227, 0.69, 10.113], [9.452, 5.899, 12.363], [9.06, 3.06, 6.387], [9.16, 4.525, 7.032], [2.323, 1.757, 8.258], [9.323, 4.593, 11.297], [3.586, 3.67, 10.583], [1.46, 5.939, 10.277], [2.502, 4.258, 5.028], [5.231, 5.897, 5.251], [8.776, 7.852, 9.35], [6.292, 4.154, 12.946], [0.892, 1.212, 8.78], [1.892, 6.64, 8.821], [5.114, 9.657, 10.717], [10.281, 2.408, 13.251], [6.396, 6.218, 6.395], [0.343, 8.365, 11.48], [6.425, 4.864, 7.332], [9.197, 1.808, 7.421], [7.897, 7.333, 10.596], [5.918, 7.503, 7.25], [6.14, 3.351, 6.755], [2.119, 2.193, 6.706], [5.834, 2.175, 7.824], [3.036, 2.831, 9.293], [3.899, 4.96, 5.678], [3.731, 9.69, 11.468], [10.445, 3.09, 5.447], [4.702, 3.563, 6.006], [1.35, 7.094, 11.389], [2.529, 0.799, 13.246], [0.063, 5.068, 10.298], [9.366, 3.547, 12.564], [2.682, 4.984, 10.709], [2.716, 2.389, 13.319], [3.493, 2.797, 11.95], [9.151, 0.494, 9.731], [7.493, 2.953, 5.872], [4.716, 7.535, 19.079], [7.516, 1.254, 11.762], [10.102, 8.446, 10.041], [10.132, 1.194, 12.186], [9.209, 6.753, 8.238], [0.376, 6.528, 6.42], [5.028, 0.92, 8.489], [7.17, 2.229, 14.377], [9.854, 1.72, 8.903], [5.696, 10.062, 7.989], [9.309, 6.097, 6.79], [1.32, 4.409, 7.401], [4.214, 3.117, 16.054], [7.396, 10.942, 23.045], [7.82, 10.626, 15.636], [2.142, 3.207, 24.81], [5.646, 4.578, 23.335], [7.591, 1.528, 17.86], [3.013, 10.237, 16.137], [3.898, 7.162, 24.438], [0.358, 3.279, 19.626], [2.146, 4.577, 23.337], [2.339, 3.545, 18.772], [9.145, 9.829, 23.338], [2.553, 2.272, 20.52], [5.649, 6.017, 24.861], [7.168, 8.735, 20.773], [0.573, 1.767, 20.86], [7.395, 8.417, 22.854], [0.398, 7.164, 24.438], [0.393, 8.416, 22.853], [9.146, 8.458, 24.811], [9.952, 6.924, 20.239], [2.705, 6.724, 19.288], [5.648, 0.767, 24.86], [3.916, 0.701, 20.809], [1.717, 8.516, 18.93], [0.749, 8.887, 16.534], [0.4, 10.694, 19.531], [2.143, 8.457, 24.813], [3.736, 10.542, 18.929], [2.145, 9.828, 23.339], [7.398, 7.163, 24.437], [3.891, 8.416, 22.854], [5.907, 4.392, 21.167], [0.396, 1.914, 24.435], [0.396, 10.941, 23.047], [1.849, 10.357, 17.865], [5.518, 9.83, 21.277], [6.956, 6.911, 20.279], [2.13, 10.18, 21.293], [0.392, 3.165, 22.851], [2.026, 7.101, 21.048], [8.92, 1.645, 20.519], [8.884, 10.78, 18.986], [0.615, 8.486, 20.674], [9.146, 0.767, 24.861], [3.89, 3.165, 22.852], [7.467, 3.141, 20.729], [0.398, 5.693, 23.048], [2.147, 0.766, 24.862], [5.266, 9.342, 16.985], [5.643, 3.208, 24.806], [7.611, 4.37, 19.123], [5.907, 5.49, 19.491], [2.149, 6.015, 24.863], [3.896, 1.914, 24.436], [9.143, 3.208, 24.807], [3.896, 5.692, 23.048], [5.644, 8.458, 24.809], [9.146, 4.579, 23.335], [3.269, 6.916, 17.087], [7.397, 1.915, 24.434], [3.895, 10.941, 23.048], [9.074, 9.477, 21.033], [10.523, 6.686, 14.985], [5.646, 9.829, 23.337], [5.638, 0.661, 18.192], [7.392, 3.168, 22.851], [3.864, 4.965, 19.408], [9.766, 5.195, 19.432], [9.147, 6.017, 24.861], [1.939, 1.781, 17.884], [7.397, 5.694, 23.045], [9.022, 4.369, 21.224], [9.644, 6.248, 17.564], [6.113, 6.126, 17.387], [7.026, 3.948, 14.764], [9.92, 0.912, 17.197], [1.31, 5.346, 18.802], [5.566, 1.736, 19.924], [4.168, 9.375, 15.066], [5.442, 4.193, 15.604], [8.598, 1.575, 16.15], [4.929, 7.709, 15.23], [5.653, 1.854, 12.62], [5.818, 6.355, 11.621], [5.19, 10.452, 14.185], [7.461, 7.65, 13.253], [9.169, 6.909, 13.863], [3.204, 3.908, 16.965], [9.799, 7.864, 16.778], [8.122, 3.49, 16.226], [9.155, 8.853, 18.119], [7.038, 9.897, 19.124], [7.531, 10.115, 13.478], [4.969, 1.891, 16.77], [9.924, 8.345, 12.816], [7.763, 4.657, 10.794], [8.559, 8.06, 15.445], [8.084, 5.445, 14.529], [4.938, 7.457, 17.229]]}, "run_times": ["melt and quench of 2 cells with the learned potential PET-MAD, 64 runs (171 atoms): 2,325 to 6,696 s each on 4 vCPUs (AMD EPYC, Intel Xeon).", "r²SCAN relaxation, 127 runs (171 atoms): 141 to 1,203 s each on 16 vCPUs (AMD EPYC, Intel Xeon).", "HSE06 single point, 4 runs (171 atoms): 728 to 1,085 s each on 16 vCPUs (AMD EPYC, Intel Xeon)."]}